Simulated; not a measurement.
{"material": "P4₂/mnm RuO₂(101) on P6₃/m Ti₃Se₄(11-20)", "family": "joints between two conductors", "design": {"substrate": "Ti3Se4", "film": "RuO2", "fit": 1}, "method": "One abrupt interface between two stoichiometric slabs in vacuum, at 0 K, with the film strained to the substrate. Indices are on the axes of each space group's standard setting. Each crystal was relaxed beforehand in r²SCAN+rVV10 in VASP. The learned potential PET-MAD ranked its faces and endings, and with D3 chose the arrangement, and but for magnetic metals and some other magnets set the film's thinning and inner displacements and each slab's far face, which DFT holds as they are. r²SCAN+rVV10 in our DFT code (PAW, 480 eV, dipole correction) relaxed up to 6 Å on each side of the interface, and the same atoms of each slab alone, for up to three pairs of endings. The values are those of the pair with the highest work of separation less the cost of its two cuts, which is the potential's less what the bare slabs gain in DFT.", "check_against_measurements": {"summary": "The works were compared with published values for 30 pairs. The 6 pairs of solid elements, whose values rest on estimated surface energies, were 0.27 J/m² off (root mean square), but the 24 of a metal on a carbide, nitride or boride, mostly measured as liquid drops and then raised by 28% (the median by which the solid metals' calculated surface energies exceed their liquids' measured surface tensions), were 1.3 J/m² too high on average, and their differences hardly beat predicting none (1.15 against 1.26 J/m²). The work functions of 41 faces, nearly all of elements, were 0.31 eV off, and 0.11 eV too low on average. Works between other compounds, and the distance, are unchecked. About a fifth of the library was added after this comparison: most of its magnets, ordered alloys and semimetals, every crystal of over 24 atoms, and those with Pr, Nd or a noble gas.", "properties": {"work of separation": {"bar": "missed, with an error in a change of 1.18 J/m², against a bar of 0.45 and 1.44 for predicting no change", "least_change_taken_as_resolved": "1.45 J/m²"}, "contact potential": {"bar": "missed, with an error in a change of 0.41 eV, against a bar of 0.30 and 0.82 for predicting no change", "least_change_taken_as_resolved": "0.45 eV"}}}, "warnings": ["Nothing tests how far the two crystals would react in time, or whether this interface could be grown. Other faces, endings or oxygen contents can give very different values."], "caution": "Some of these results are doubtful; see the notes after them.", "substrate": {"formula": "Ti3Se4", "space_group": "P6_3/m", "lattice_lengths_A": [9.857, 9.857, 3.568], "face": "(11-20)", "cells_in_the_ending": 1, "outer_planes_before_relaxing": "Se, Ti at 0.8 Å, TiSe at 1.2 Å, TiSe₂ at 1.9 Å (the cut goes through a plane of Se₂, and leaves it partly filled, with Se)", "on_the_relaxed_bare_face": "each element's outermost atom lies at a depth of 0.0 Å for Se and 1.1 Å for Ti", "bare_work_function_eV": 4.46}, "film": {"formula": "RuO2", "space_group": "P4_2/mnm", "lattice_lengths_A": [4.469, 4.469, 3.11], "face": "(101)", "cells_in_the_ending": 1, "outer_planes_before_relaxing": "O₂, Ru₂ at 0.8 Å, O₂ at 1.6 Å, O₂ at 2.6 Å", "on_the_relaxed_bare_face": "each element's outermost atom lies at a depth of 0.0 Å for O and 0.8 Å for Ru", "note": "The lattice lengths are the unstrained crystal's, and the bare levels the strained film's.", "bare_work_function_eV": 5.35}, "fit": "5 cells of RuO₂(101) on 2 of Ti₃Se₄(11-20), with [1-1-1] along [0001], in 121.8 Å² and 234 atoms; the film is strained by +1.3% and −1.2% in the plane and +0.1% along its normal", "values": {"work_of_separation_J_per_m2": 1.9, "shortest_distance_across_A": 1.8, "contact_potential_eV": 0.89}, "standard_errors": {}, "definitions": {"work_of_separation_J_per_m2": "The energy to part the interface into two relaxed slabs, with the film still strained.", "shortest_distance_across_A": "The shortest distance between an atom of the substrate and one of the film.", "contact_potential_eV": "The film's work function less the substrate's, on the bare faces that join."}, "search": ["the learned potential PET-MAD, with D3's dispersion, relaxed 32 placings, and has a work of separation of 1.84 J/m² for this one", "Ti₃Se₄ ends, before relaxing and in one cell of its face, in Se, Ti at 0.8 Å, TiSe at 1.2 Å, TiSe₂ at 1.9 Å (the cut goes through a plane of Se₂, and leaves it partly filled, with Se)", "RuO₂ ends, before relaxing and in one cell of its face, in O₂, Ru₂ at 0.8 Å, O₂ at 1.6 Å, O₂ at 2.6 Å"], "other_endings": [], "bonding": "shortest distance across 1.80 Å (O–Ti, the film's atom first); contacts within 1.17 times their covalent radii and 0.7 Å of both atoms' shortest: O–Ti 9.0 per nm² at 1.80–2.07 Å, Ru–Se 3.3 per nm² at 2.50–2.59 Å, Ru–Ti 1.6 per nm² at 2.52–2.53 Å", "structure": {"cell_A": [[7.136, 0.0, 0.0], [0.0, 17.073, 0.0], [0.0, 0.0, 40.32]], "symbols": "Se Ti Ti Se Se Ti Se Se Ti Se Se Ti Ti Se Se Ti Ti Se Se Ti Se Se Ti Se Se Ti Ti Se Se Ti Ti Se Se Ti Se Se Ti Se Se Ti Ti Se Se Ti Ti Se Se Ti Se Se Ti Se Se Ti Ti Se Se Ti Ti Se Se Ti Se Se Ti Se Se Ti Ti Se Se Ti Ti Se Se Ti Se Se Ti Se Se Ti Ti Se O O Ru Ru O O O O Ru Ru O O O O Ru Ru O O O O Ru Ru O O O O Ru Ru O O O O Ru Ru O O O O Ru Ru O O O O Ru Ru O O O O Ru Ru O O O O Ru Ru O O O O Ru Ru O O O O Ru Ru O O O O Ru Ru O O O O Ru Ru O O O O Ru Ru O O O O Ru Ru O O O O Ru Ru O O O O Ru Ru O O O O Ru Ru O O O O Ru Ru O O O O Ru Ru O O O O Ru Ru O O O O Ru Ru O O O O Ru Ru O O O O Ru Ru O O", "substrate_atoms": 84, "positions_from_the_learned_potential_A": [[2.67, 2.79, 6.63], [0.89, 1.24, 7.74], [0.89, 4.06, 8.14], [2.67, 11.96, 7.95], [2.68, 16.48, 7.77], [2.67, 14.22, 8.86], [2.67, 5.82, 8.65], [0.89, 2.33, 9.95], [0.89, 11.78, 9.76], [0.89, 9.04, 9.91], [0.89, 14.28, 10.52], [2.67, 4.1, 10.56], [2.68, 7.46, 10.85], [0.89, 5.7, 11.62], [2.67, 11.41, 11.63], [0.89, 9.66, 12.4], [0.89, 12.9, 12.76], [2.68, 3.0, 12.89], [2.68, 8.12, 13.35], [2.68, 5.48, 13.52], [2.68, 14.5, 13.61], [0.89, 11.11, 14.6], [0.89, 3.05, 14.7], [0.89, 0.42, 14.86], [0.89, 5.54, 15.32], [2.68, 12.71, 15.45], [2.69, 15.98, 15.83], [0.87, 14.25, 16.56], [2.68, 2.93, 16.59], [0.92, 1.15, 17.27], [0.67, 4.73, 17.79], [2.7, 11.55, 17.96], [2.61, 16.67, 18.28], [2.61, 14.06, 18.37], [2.76, 6.06, 18.19], [0.87, 2.65, 19.41], [0.99, 11.14, 19.97], [2.54, 9.11, 20.17], [1.11, 13.66, 20.34], [2.66, 4.39, 20.13], [2.73, 7.02, 21.69], [0.78, 6.15, 20.39], [6.24, 2.79, 6.63], [4.46, 1.24, 7.74], [4.46, 4.06, 8.14], [6.24, 11.96, 7.95], [6.24, 16.48, 7.77], [6.24, 14.22, 8.86], [6.24, 5.82, 8.65], [4.46, 2.33, 9.95], [4.46, 11.78, 9.76], [4.46, 9.04, 9.91], [4.46, 14.28, 10.52], [6.24, 4.1, 10.56], [6.24, 7.46, 10.85], [4.46, 5.7, 11.62], [6.24, 11.41, 11.63], [4.46, 9.66, 12.4], [4.46, 12.9, 12.76], [6.24, 3.0, 12.89], [6.24, 8.12, 13.35], [6.24, 5.48, 13.52], [6.24, 14.5, 13.61], [4.46, 11.11, 14.6], [4.46, 3.05, 14.7], [4.46, 0.42, 14.86], [4.46, 5.54, 15.32], [6.24, 12.71, 15.45], [6.23, 15.98, 15.83], [4.48, 14.23, 16.59], [6.25, 2.9, 16.61], [4.4, 1.09, 17.29], [4.63, 4.52, 17.79], [6.22, 11.7, 17.96], [6.26, 16.72, 18.29], [6.37, 14.07, 18.57], [6.18, 6.66, 17.83], [4.23, 2.47, 19.41], [4.2, 11.99, 20.06], [5.76, 10.11, 20.37], [4.39, 14.5, 20.09], [6.11, 2.99, 21.14], [6.02, 7.7, 20.75], [5.14, 5.23, 20.31], [4.34, 15.03, 33.69], [6.28, 16.98, 33.66], [4.59, 16.7, 32.93], [0.85, 16.87, 32.93], [0.25, 15.07, 32.16], [5.5, 13.07, 32.19], [0.22, 0.27, 31.19], [4.9, 15.99, 31.17], [0.23, 2.04, 30.42], [6.67, 15.66, 30.41], [5.97, 14.02, 29.61], [1.29, 15.37, 29.63], [5.93, 16.25, 28.66], [0.65, 1.24, 28.65], [5.98, 0.93, 27.86], [5.26, 14.59, 27.86], [1.73, 16.34, 27.09], [7.02, 14.27, 27.11], [4.55, 15.15, 26.1], [6.39, 0.15, 26.11], [4.58, 16.89, 25.3], [1.02, 16.89, 25.36], [0.28, 15.24, 24.59], [5.57, 13.16, 24.57], [0.34, 0.34, 23.65], [4.98, 16.13, 23.54], [3.1, 15.9, 22.75], [6.78, 15.74, 22.85], [6.11, 14.18, 22.1], [1.35, 15.67, 22.08], [0.06, 11.62, 33.69], [1.99, 13.57, 33.66], [0.3, 13.28, 32.93], [3.71, 13.45, 32.93], [3.1, 11.66, 32.16], [1.22, 9.65, 32.19], [3.07, 13.93, 31.19], [0.62, 12.58, 31.17], [3.08, 15.69, 30.42], [2.39, 12.25, 30.41], [1.69, 10.6, 29.61], [4.14, 11.95, 29.63], [1.65, 12.84, 28.66], [3.51, 14.89, 28.65], [1.7, 14.59, 27.86], [0.98, 11.17, 27.86], [4.55, 12.93, 27.06], [2.74, 10.85, 27.05], [0.28, 11.73, 26.12], [2.07, 13.82, 26.09], [0.25, 13.48, 25.35], [3.81, 13.51, 25.28], [3.06, 11.9, 24.42], [1.34, 9.73, 24.49], [3.12, 14.11, 23.51], [0.61, 12.77, 23.57], [5.97, 12.48, 22.8], [2.29, 12.54, 22.69], [1.35, 10.98, 21.8], [4.1, 12.14, 21.87], [5.76, 4.79, 33.69], [0.57, 6.74, 33.66], [6.01, 6.45, 32.93], [2.28, 6.62, 32.93], [1.67, 4.83, 32.16], [6.93, 2.82, 32.19], [1.64, 7.1, 31.19], [6.33, 5.75, 31.17], [1.65, 8.87, 30.42], [0.96, 5.42, 30.41], [0.26, 3.78, 29.61], [2.71, 5.12, 29.63], [0.23, 6.01, 28.66], [2.08, 8.07, 28.65], [0.27, 7.76, 27.86], [6.69, 4.34, 27.86], [3.12, 6.11, 27.07], [1.33, 4.01, 27.09], [6.03, 4.91, 26.09], [0.69, 7.03, 26.06], [6.0, 6.69, 25.31], [2.47, 6.68, 25.33], [1.73, 5.02, 24.57], [7.1, 2.89, 24.57], [1.98, 7.29, 23.42], [6.4, 5.94, 23.54], [4.62, 5.51, 22.78], [1.0, 5.52, 22.79], [0.27, 3.87, 22.1], [2.8, 4.97, 21.98], [2.91, 8.2, 33.69], [4.85, 10.15, 33.66], [3.16, 9.87, 32.93], [6.56, 10.04, 32.93], [5.96, 8.24, 32.16], [4.07, 6.24, 32.19], [5.93, 10.51, 31.19], [3.48, 9.16, 31.17], [5.93, 12.28, 30.42], [5.25, 8.84, 30.41], [4.54, 7.19, 29.61], [7.0, 8.54, 29.63], [4.51, 9.42, 28.66], [6.36, 11.48, 28.65], [4.55, 11.17, 27.86], [3.84, 7.76, 27.86], [0.28, 9.51, 27.06], [5.6, 7.43, 27.09], [3.18, 8.35, 26.07], [4.95, 10.45, 26.06], [3.13, 10.12, 25.24], [6.72, 10.08, 25.3], [5.93, 8.45, 24.54], [4.21, 6.27, 24.57], [6.07, 10.72, 23.57], [3.58, 9.55, 23.39], [1.78, 9.15, 22.58], [5.37, 9.14, 22.73], [4.59, 7.42, 21.99], [0.0, 8.43, 22.02], [1.48, 1.37, 33.69], [3.42, 3.32, 33.66], [1.73, 3.04, 32.93], [5.14, 3.21, 32.93], [4.53, 1.41, 32.16], [2.65, 16.48, 32.19], [4.5, 3.68, 31.19], [2.05, 2.33, 31.17], [4.51, 5.45, 30.42], [3.82, 2.01, 30.41], [3.11, 0.36, 29.61], [5.57, 1.71, 29.63], [3.08, 2.59, 28.66], [4.93, 4.65, 28.65], [3.12, 4.34, 27.86], [2.41, 0.93, 27.86], [6.0, 2.68, 27.06], [4.17, 0.61, 27.08], [1.74, 1.49, 26.11], [3.57, 3.59, 26.08], [1.77, 3.25, 25.32], [5.32, 3.24, 25.29], [4.62, 1.58, 24.51], [2.77, 16.58, 24.54], [4.7, 3.71, 23.48], [2.22, 2.48, 23.54], [0.41, 2.04, 22.89], [3.94, 2.0, 22.74], [3.24, 0.48, 21.93], [5.77, 1.45, 22.02]], "relaxed_positions_A": [[2.67, 2.79, 6.63], [0.89, 1.24, 7.74], [0.89, 4.06, 8.14], [2.67, 11.96, 7.95], [2.68, 16.48, 7.77], [2.67, 14.22, 8.86], [2.67, 5.82, 8.65], [0.89, 2.33, 9.95], [0.89, 11.78, 9.76], [0.89, 9.04, 9.91], [0.89, 14.28, 10.52], [2.67, 4.1, 10.56], [2.68, 7.46, 10.85], [0.89, 5.7, 11.62], [2.67, 11.41, 11.63], [0.89, 9.66, 12.4], [0.89, 12.9, 12.76], [2.68, 3.0, 12.89], [2.68, 8.12, 13.35], [2.68, 5.48, 13.52], [2.68, 14.5, 13.61], [0.89, 11.11, 14.6], [0.89, 3.05, 14.7], [0.89, 0.42, 14.86], [0.89, 5.54, 15.32], [2.68, 12.71, 15.45], [2.68, 15.94, 15.84], [0.89, 14.23, 16.59], [2.68, 2.83, 16.53], [0.92, 1.1, 17.3], [0.81, 4.37, 17.55], [2.67, 11.54, 18.16], [2.64, 16.62, 18.3], [2.63, 14.01, 18.45], [2.75, 5.89, 18.23], [0.98, 2.62, 19.53], [0.93, 11.2, 20.28], [2.61, 9.32, 20.49], [1.0, 13.75, 20.35], [2.66, 4.48, 20.31], [2.78, 7.11, 21.97], [0.89, 6.35, 20.51], [6.24, 2.79, 6.63], [4.46, 1.24, 7.74], [4.46, 4.06, 8.14], [6.24, 11.96, 7.95], [6.24, 16.48, 7.77], [6.24, 14.22, 8.86], [6.24, 5.82, 8.65], [4.46, 2.33, 9.95], [4.46, 11.78, 9.76], [4.46, 9.04, 9.91], [4.46, 14.28, 10.52], [6.24, 4.1, 10.56], [6.24, 7.46, 10.85], [4.46, 5.7, 11.62], [6.24, 11.41, 11.63], [4.46, 9.66, 12.4], [4.46, 12.9, 12.76], [6.24, 3.0, 12.89], [6.24, 8.12, 13.35], [6.24, 5.48, 13.52], [6.24, 14.5, 13.61], [4.46, 11.11, 14.6], [4.46, 3.05, 14.7], [4.46, 0.42, 14.86], [4.46, 5.54, 15.32], [6.24, 12.71, 15.45], [6.23, 15.92, 15.85], [4.46, 14.19, 16.59], [6.25, 2.75, 16.55], [4.42, 1.05, 17.31], [4.61, 4.37, 17.63], [6.21, 11.62, 17.98], [6.27, 16.66, 18.29], [6.28, 13.98, 18.55], [6.28, 6.11, 17.89], [4.3, 2.55, 19.43], [4.18, 11.82, 20.35], [5.8, 10.05, 20.63], [4.41, 14.38, 20.14], [6.2, 3.13, 21.11], [6.34, 7.24, 22.06], [5.05, 5.34, 20.67], [4.31, 15.22, 33.97], [6.25, 17.17, 33.93], [4.56, 16.89, 33.21], [0.83, 17.05, 33.21], [0.22, 15.26, 32.44], [5.47, 13.25, 32.47], [0.19, 0.46, 31.47], [4.88, 16.18, 31.45], [0.2, 2.23, 30.7], [6.65, 15.85, 30.69], [5.94, 14.21, 29.89], [1.26, 15.56, 29.9], [5.91, 16.44, 28.93], [0.63, 1.43, 28.92], [5.95, 1.12, 28.14], [5.24, 14.78, 28.14], [1.71, 16.52, 27.37], [6.98, 14.46, 27.39], [4.53, 15.35, 26.38], [6.36, 0.32, 26.38], [4.55, 17.08, 25.56], [0.97, 17.08, 25.63], [0.27, 15.42, 24.85], [5.55, 13.37, 24.83], [0.29, 0.52, 23.91], [4.96, 16.3, 23.78], [3.05, 16.07, 23.03], [6.75, 15.89, 23.09], [6.08, 14.34, 22.34], [1.32, 15.79, 22.35], [0.03, 11.81, 33.97], [1.97, 13.76, 33.93], [0.28, 13.47, 33.21], [3.68, 13.64, 33.21], [3.07, 11.85, 32.44], [1.19, 9.84, 32.47], [3.04, 14.12, 31.47], [0.59, 12.77, 31.45], [3.05, 15.88, 30.7], [2.36, 12.44, 30.69], [1.66, 10.79, 29.89], [4.11, 12.14, 29.9], [1.63, 13.02, 28.93], [3.48, 15.08, 28.92], [1.67, 14.78, 28.14], [0.96, 11.36, 28.14], [4.52, 13.12, 27.34], [2.71, 11.04, 27.36], [0.27, 11.93, 26.4], [2.06, 14.01, 26.36], [0.24, 13.67, 25.62], [3.79, 13.71, 25.56], [3.05, 12.09, 24.73], [1.33, 9.93, 24.81], [3.09, 14.29, 23.8], [0.6, 12.97, 23.84], [5.95, 12.65, 23.08], [2.29, 12.73, 22.99], [1.31, 11.19, 22.08], [4.08, 12.26, 22.12], [5.74, 4.98, 33.97], [0.54, 6.93, 33.93], [5.99, 6.64, 33.21], [2.25, 6.81, 33.21], [1.65, 5.02, 32.44], [6.9, 3.01, 32.47], [1.62, 7.29, 31.47], [6.3, 5.94, 31.45], [1.63, 9.05, 30.7], [0.94, 5.61, 30.69], [0.23, 3.96, 29.89], [2.69, 5.31, 29.9], [0.2, 6.2, 28.93], [2.05, 8.25, 28.92], [0.24, 7.95, 28.14], [6.66, 4.53, 28.14], [3.07, 6.29, 27.35], [1.29, 4.21, 27.36], [6.0, 5.11, 26.36], [0.65, 7.22, 26.33], [5.95, 6.88, 25.62], [2.41, 6.87, 25.59], [1.67, 5.2, 24.82], [7.06, 3.11, 24.81], [1.99, 7.46, 23.64], [6.36, 6.27, 23.72], [4.51, 5.65, 23.09], [0.98, 5.65, 22.95], [0.2, 4.01, 22.27], [2.74, 5.05, 22.19], [2.88, 8.39, 33.97], [4.82, 10.34, 33.93], [3.13, 10.06, 33.21], [6.54, 10.23, 33.21], [5.93, 8.43, 32.44], [4.05, 6.43, 32.47], [5.9, 10.7, 31.47], [3.45, 9.35, 31.45], [5.91, 12.47, 30.7], [5.22, 9.02, 30.69], [4.51, 7.38, 29.89], [6.97, 8.73, 29.9], [4.48, 9.61, 28.93], [6.33, 11.67, 28.92], [4.52, 11.36, 28.14], [3.81, 7.95, 28.14], [0.26, 9.69, 27.35], [5.56, 7.62, 27.4], [3.14, 8.54, 26.36], [4.94, 10.64, 26.34], [3.13, 10.32, 25.54], [6.72, 10.28, 25.6], [5.89, 8.65, 24.87], [4.15, 6.46, 24.9], [6.08, 10.92, 23.87], [3.57, 9.76, 23.69], [1.84, 9.39, 22.9], [5.36, 9.32, 23.08], [4.51, 7.65, 22.35], [0.07, 8.76, 22.49], [1.46, 1.56, 33.97], [3.39, 3.51, 33.93], [1.7, 3.23, 33.21], [5.11, 3.4, 33.21], [4.5, 1.6, 32.44], [2.62, 16.67, 32.47], [4.47, 3.87, 31.47], [2.02, 2.52, 31.45], [4.48, 5.64, 30.7], [3.79, 2.19, 30.69], [3.09, 0.55, 29.89], [5.54, 1.9, 29.9], [3.05, 2.78, 28.93], [4.91, 4.84, 28.92], [3.1, 4.53, 28.14], [2.38, 1.12, 28.14], [5.98, 2.86, 27.34], [4.14, 0.8, 27.36], [1.69, 1.69, 26.39], [3.54, 3.76, 26.34], [1.74, 3.44, 25.58], [5.3, 3.42, 25.56], [4.61, 1.76, 24.79], [2.74, 16.79, 24.81], [4.61, 3.89, 23.78], [2.17, 2.61, 23.83], [0.38, 2.2, 23.13], [3.87, 2.19, 23.03], [3.19, 0.67, 22.24], [5.7, 1.82, 22.24]], "largest_force_eV_per_A": 0.075}, "notes_on_the_results": {"warnings": ["The joined cell has rearranged, moving an atom of Se in Ti₃Se₄ by 1.9 Å, and another search could end elsewhere."]}, "run_times": ["structure search with the learned potential PET-MAD and D3 (234 atoms): 733 s on 16 vCPUs (AMD EPYC).", "r²SCAN+rVV10 relaxation of a slab in our DFT code, 3 runs (84 to 234 atoms): 135 to 2,837 s each on 16 vCPUs (AMD EPYC).", "r²SCAN+rVV10 single point of a slab in our DFT code (234 atoms): 373 s on 60 vCPUs (Intel Xeon).", "r²SCAN+rVV10 single point of a slab in our DFT code, 2 runs (84 to 150 atoms): 90 to 174 s each on 16 vCPUs (AMD EPYC)."]}